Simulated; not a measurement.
{"formula": "Sr3Ag2Sn7", "space_group": "P2/m", "property": "electric field gradients and quadrupole couplings", "method": {"name": "r²SCAN", "program": "dft", "known_error": "In our tests on 74 crystals, 83 quadrupole couplings of various elements lay typically 10% from the measured ones, and within 25% four times in five, though small ones can be far off."}, "notes": ["The gradients are for atoms at rest. Vzz is the tensor's principal value of largest size. A coupling is the size of eQVzz/h, for the isotope's tabulated quadrupole moment Q (Stone, IAEA, INDC(NDS)-0833, 2021). A site's number counts its element's sites in the structure's order.", "Spin–orbit coupling is left out, which can move the gradients at and beside Sn. In our tests it moved some heavy elements' by next to nothing, and Bi's in Bi₂Se₃ by over half.", "The remaining notes are on the crystal's structure and ground state.", "r²SCAN puts grey tin, the reference for Sn, about 0.1 eV per atom too far below white tin, the metal (against the real difference in Mehl et al., arXiv:2010.07168). So a metal's formation energy can be about 0.1 eV too high for each Sn atom, as our fit to measured intermetallics also finds, with a wide scatter. That changes its energy above the hull only where elemental Sn is a competing phase."], "caution": "Some of these results are doubtful; see the notes after them.", "values": {"sites": {"Sr1": {"Vzz_1e21_V_per_m2": 1.56, "asymmetry": 0.26, "Vzz_axis": "at 90° to its shortest bond (to Sn)", "isotope": "87Sr", "quadrupole_coupling_size_MHz": 11.5, "highest_NQR_line_MHz": 1.9}, "Sr2": {"Vzz_1e21_V_per_m2": -0.95, "asymmetry": 0.31, "Vzz_axis": "along a", "isotope": "87Sr", "quadrupole_coupling_size_MHz": 7.04, "highest_NQR_line_MHz": 1.16}, "Ag": {"Vzz_1e21_V_per_m2": -1.87, "asymmetry": 0.04}, "Sn1": {"Vzz_1e21_V_per_m2": 14.8, "asymmetry": 0.02}, "Sn2": {"Vzz_1e21_V_per_m2": 10.9, "asymmetry": 0.46}, "Sn3": {"Vzz_1e21_V_per_m2": 13.8, "asymmetry": 0.92}, "Sn4": {"Vzz_1e21_V_per_m2": -13.6, "asymmetry": 0.83}}}, "structure": {"cell": {"a": 4.757, "b": 4.798, "c": 15.09, "beta": 99.05}, "sites": [["Sr", "1a", 0, 0, 0], ["Sr", "2n", 0.3189, 0.5, 0.6382], ["Ag", "2m", 0.1344, 0, 0.2667], ["Sn", "1e", 0.5, 0.5, 0], ["Sn", "2m", 0.2238, 0, 0.4473], ["Sn", "2m", 0.4163, 0, 0.8336], ["Sn", "2n", 0.0808, 0.5, 0.1654]], "relaxed_in": "r²SCAN", "starting_structure": "a calculated one from the Alexandria database"}, "ground_state": {"method": "r²SCAN", "program": "dft", "energy_above_hull_meV_per_atom": 55, "magnetic_order": "none"}, "notes_on_the_results": {"notes": ["At Ag, Sn1, Sn2, Sn3 and Sn4, a coarser mesh of k-points may change the gradient by up to a quarter, or by 0.04 × 10²¹ V/m² where it is small.", "Where the asymmetry is near 1, Vzz's sign and axis say little.", "The remaining notes are on the crystal's structure and ground state.", "The crystal's structure is within 0.1 Å of space group Cmmm."]}, "run_times": {"this_property": ["r²SCAN single point with electric field gradients, 2 runs (12 atoms): 18 s (288 k-points) and 36 s (594 k-points) on 16 vCPUs."]}}